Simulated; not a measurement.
{"film": "Rh", "face": "Rh(100)", "precursor": "Rh(EtCp)(cod)", "co_reactants": ["CH3OH"], "abbreviations": {"EtCpH": "1-ethylcyclopentadiene, C7H10", "EtCp": "ethylcyclopentadienyl, C7H9", "cod": "1,5-cyclooctadiene, C8H12"}, "about": "A calculated cycle of thermal atomic layer deposition (ALD), in growth on one face of the film itself, so it says nothing of nucleation on another material. Its values are calculated, and use a measurement only where they say so. The precursor and the process may never have been tried, and volatility wasn't calculated. * marks an adsorbed species, (g) a gas and (s) a solid. Formulas show which atoms are joined, and no multiple bonds.", "caveat": "In rev-vdW-DF2's tests of this slab with Cl, CO and an adatom, a finer k-mesh than the energies' moved an energy of adsorption by up to 0.01 eV (0.6%), a wider cell (where the site was the same) by 0.007 eV (0.4%), and more held layers by 0.02 eV (1.1%), where the percentages are of those energies' mean size.", "series": ["Thermal ALD on Rh(100) with CH3OH, in which the metal's precursor changes", "Thermal ALD on Rh(100) from Rh(EtCp)(cod), in which the co-reactant changes", "Thermal ALD from Rh(EtCp)(cod) and CH3OH, in which the film or its face changes"], "conditions": "Rh(EtCp)(cod) at 10 Pa for 2 s, then CH3OH at 100 Pa for 10 s, each followed by 5 s in vacuum.", "method": {"slab": "The slab was cut from the crystal at rev-vdW-DF2's lattice (a = 3.811 Å), and is 7.6 Å thick, with its lowest 60% of atoms held. In rev-vdW-DF2 its surface energy is 14% above that of the lowest face that was tried, (111).", "dft": "Plane-wave PAW DFT in our DFT code. Each adsorbed fragment and each step was calculated alone on a slab about 11 to 14 Å wide. Learned potentials proposed poses and paths, and rev-vdW-DF2 gave the structures and the adsorbates' harmonic vibrations. r²SCAN+rVV10, optB88-vdW and RPBE are single points on those. optB88-vdW is close kin to rev-vdW-DF2, so their agreement shows little. RPBE has no dispersion, and can leave a molecule unbound on those structures, which acts as a false barrier to its landing, so its kinetics means little for bulky precursors.", "network": "The steps were listed by rule: the loss of each ligand, the scissions of small fragments, chosen transfers of H and of ligands, and the ways to volatile products. A step outside that list may be faster. A metal complex or silane that any of our cycles doses is taken only in the pose in which it lands, even where a step makes it on the face. Some have a form that is lower by 0.2 to about 2 eV, so such a step can be far too slow. A larger ligand breaks down only by the one or two routes that a rough search with the learned potential PET-MAD found easiest, and takes H in one order. That choice matters: for one Ru precursor, adding other cycles' carbon fragments cut the growth 7 to 600 times, and the precursor's own deposition thousands of times.", "rates": "Harmonic transition-state theory, on the adsorbates' own modes less a saddle's lowest, with those under 50 cm⁻¹ raised to that, and ideal gases with their full entropy. There's no tunnelling, and equivalent paths count once. Diffusion and a molecule's landing in its adsorbed state are assumed to have no barrier. An atom joins or leaves a solid, with no barrier, as a bare adatom. On a flat face a lone one usually lies well above the solid, so the last ligand may leave more easily at a real step or island. A metal atom can also do so with one of the face's O, as at a kink, and in a further run with one halogen. Either can give etching, which may or may not be real. Where DFT's layers of a compound film's own elements, or of Al or Zn, gather into islands, atoms also pass straight between those and the solids, which can speed etching as well as growth, though a step's values are a lone adatom's. Other atoms first have to leave theirs.", "simulation": "Our own mean-field rate equations, with 15 sites a nm² and nothing fitted to measurements, ran from the clean face for up to 100 cycles. Residues can go on building up for thousands, so even a growth that isn't marked as still changing may later fall, or stop. By-products never return, one with a metal, Si or B but no C or H leaves no faster than its vapour pressure in that functional allows (where it isn't also a reactant, and the calculated solids and 100 Pa of O2 can make it up; RPBE's is often many powers of ten above the others', and can give false etching), and the face keeps its structure. In a cycle, residues stay on top and block the face, and a solid that their chemical potentials favour is only noted. The precursor was also run by itself, on the steps that all its cycles on this face share, and once more with its metal's carbides, nitrides, oxides and phosphides free to grow and one atomic layer of the film within reach. Any carbon of its own can also become graphite, with no barrier, in a third such run, and in no other. In those three its own O, and its N except on a nitride, are crowded as its other fragments are. No other solid has a surface of its own, so the model can miss the growth of an oxide that ends a real window. The cycles ended sooner only where they repeated exactly, or were very slow to integrate. Any others are marked as still changing if their deposit varied by over 5% plus 0.005 atoms a nm² in the last 30, unless they swing. A swing's mean can depend on the time steps. Bare foreign adatoms that are under 1e-20 a site name no solid, unless the face also holds islands of them, or bare carbon chains.", "crowding": "A fragment's binding weakens as in DFT's layers of it, or of one with the same two or more atoms other than H, and steeply beyond the densest, which a small cell can make too sharp for a large ligand. Any other, and NH3, is raised by the layer's spreading pressure times its van der Waals footprint, and if it's volatile by at most its binding. Any attraction in DFT's layers is left out, unless single atoms gather into islands. A gas with a calculated vapour pressure counts as volatile above 1e-4 Pa, a sharp switch that can itself start or stop the growth. Only this cycle's own layers lend their curves, so another cycle on this face may crowd the same fragment differently. A molecule that may lie on top of the layer takes almost no room, so one that evaporates slowly can pile up past a layer. A metal complex's saddle is raised as its reactants are, and any other by the mean of its two sides. There are no hydrogen bonds between unlike species, so NH3 and H2O are hindered too much. In 5678 of our rev-vdW-DF2 calculations of a fragment or a saddle in a layer of another, made after this rule was chosen, the mean rise was 0.52 eV, and 0.80 eV by this rule, whose mean error was 0.50 eV (77% of the rises' mean size). 40% of those layers were of O, CO, Cl or F, and 75% on pure metals. A full layer can jam, since a step's products need their whole size in it, which can give a false lack of growth. Growth can be very sensitive to those sizes: making one residue 7% smaller cut one cycle's a hundredfold, and giving fragments that differ only in H their own sizes, in place of one, moved some onsets by over 200 K, in several functionals alike. The model also assumes that H crowds only H, that bare metal atoms crowd only each other, that a co-reactant's own O, N, halogen, Si, B, Al or Zn species crowd only each other (but for O beside a halide or oxide precursor), and that all the rest crowd each other. In DFT's layers those groups do crowd each other. The assumption stands in for a real layer's defects and for reactions on top of it, so the groups' amounts can add up to more than a real face holds. One further run has a single group. Where a layer was calculated in two cells, and its lone fragment binds more strongly in the wider one than in the narrower, that gain is left out, as is any smaller repulsion."}, "checks_against_measurements": ["This model missed our pass mark against published processes (70% of each outcome right, and temperatures within 50 K, better than guessing their median and 75% in order). So did an earlier version, whose cases guided its changes. It ran at its own doses, on flat faces, and is fitted to no case, but wasn't built blind to any. Growth counted, self-limited or not, at any temperature that the paper tried, unless one foreign solid stayed favoured. The figures are rev-vdW-DF2's. Its new cases are too few for a pass. Of 6 processes that grew the metal, it grew it in 3, but all of those are just old cases with one more dose. In 6 that grew an oxide or a nitride, it grew no metal, but nothing else either. For 7 precursors, its temperatures of decomposition were a mean 219 K from the published ones (42% of the absolute temperature; +162 K with its sign), or 120 K (23%; +40 K) if their carbon can become graphite, against 85 K for guessing their median. Many of the published ones are only upper bounds, and one is disputed. On the old cases, which are no test of the changes, it grew the metal in 19 of the 24 that did (RPBE in 4, and rev-vdW-DF2 in 2 if every adsorbate crowds every other), and wrongly in 3 of the 11 that didn't. It was off by 78 K (16%; +58 K) in 18 lowest reported temperatures of growth, against 47 K for guessing, and by 267 K (50%; +255 K) in 8 of decomposition, or 126 K (24%; +37 K) with graphite, against 86 K. Temperatures outside 50 to 650 °C count as those ends, and without graphite 9 of the 15 precursors didn't decompose below 650 °C. Most of the processes that grew the metal burn the ligands of Ru, Rh or Ir, and none confirms the model's growth from a chloride, or of a silicide or an aluminide.", "The model also missed our pass mark on published processes for Co, Cu, Ni, Pt, W and four nitrides, with no silicide or aluminide among them. They were listed beforehand, but the model was then changed after runs on closely related cycles, and a few weren't calculated. In rev-vdW-DF2 it grew the metal in 13 of 15 that did (7 if every adsorbate crowds every other, and 4 in RPBE), though two of those were only a Cu precursor's own decomposition. The count stayed at 13 until more of nitrogen's steps were added, which made it 14, but that came after these results had been seen, so the gain is no test. It grew the metal in just 2 of 12 more that had been set aside as poorer tests. It grew a conducting nitride in 2 of 10 that did, and only from 450 °C. Of 28 that gave an oxide, another nitride or nothing, it wrongly grew the conductor in 11 (4 with that crowding), and nothing in 14. With O₂ or O₃ as the only co-reactant, all 12 processes of Co, Cu, Ni and W really gave oxides, but it gave the metal in 7. It was off by a mean 122 K (23% of the absolute temperature; +89 K with its sign) in 11 lowest reported temperatures of growth, most of all on the nitrides, against 79 K for guessing their median. In 11 temperatures of decomposition, many only bounds and none on Cu or Ni, it was off by 264 K (51%; +264 K), or 135 K (26%; +84 K) with graphite, against 66 K. Those figures count as 650 °C the 2 that didn't grow below that, and the 7 that didn't decompose (1 with graphite).", "Against the tabulated enthalpies of 26 whole reactions of 12 precursors (halides, carbonyls and RuO₄), for each molecule of precursor, the mean absolute error was 1.57 eV (47% of the mean size) in rev-vdW-DF2, 1.59 (47%) in r²SCAN+rVV10, 1.94 (57%) in optB88-vdW and 1.76 (52%) in RPBE. Every one was too far uphill in every method, so the methods' spread doesn't show this error. VASP repeated three of them in all but RPBE, and was a further 0.05 to 0.36 eV uphill (2% to 13% of the error). In rev-vdW-DF2, 93 differences between them of over 0.3 eV (5.1 on average) were 15% off, and 95% had the right sign. So rev-vdW-DF2 missed our pass mark (0.5 eV and 15%). For 3 that burn two precursors' ligands, the mean absolute error was 5.53 eV (8.9% of the mean size) in rev-vdW-DF2, 4.46 (7.1%) in r²SCAN+rVV10, 5.67 (9.1%) in optB88-vdW and 4.88 (7.8%) in RPBE. So rev-vdW-DF2 missed our pass mark (the same).", "Against 15 barriers of small molecules on Ru, Rh, Ir and NiAl, derived from measurements (three are those of functionals that match molecular beams, one of them RPBE), the mean absolute error was 0.41 eV (46% of the mean size) in rev-vdW-DF2, 0.50 (55%) in r²SCAN+rVV10, 0.35 (39%) in optB88-vdW and 0.16 (18%) in RPBE. On average rev-vdW-DF2 put the 7 from the gas 0.56 eV (77%) too low, the 5 splittings on the surface 0.29 eV (31%) too low and the 3 recombinations 0.28 eV (22%) too high. In rev-vdW-DF2, 29 differences between them of over 0.2 eV (0.87 on average) were 58% off, and 86% had the right sign. So rev-vdW-DF2 missed our pass mark (0.2 eV and 25%, with differences under 50% off and 85% right in sign). RPBE met it. Trends between faces are barely tested. No measured case had a halogen, a precursor or a large ligand, or was on Mo or a silicide.", "Against 9 binding energies of H, O and small molecules on Ru, Rh and Ir, derived from measurements, the mean absolute error was 0.33 eV (29% of the mean size) in rev-vdW-DF2, 0.49 (43%) in r²SCAN+rVV10, 0.33 (29%) in optB88-vdW and 0.29 (25%) in RPBE. In rev-vdW-DF2, all of them were too strong. RPBE's error is mostly that of NH₃ and two alkanes, which it binds too weakly or not at all. In rev-vdW-DF2, 7 differences between them of over 0.2 eV (0.61 on average) were 25% off, and 100% had the right sign. So rev-vdW-DF2 missed our pass mark (0.2 eV and 25%, with differences under 50% off and 85% right in sign). Trends between faces are barely tested. No measured case had a halogen, a precursor or a large ligand, or was on Mo or a compound."], "this_network": {"fragments": 112, "steps": {"with a saddle": 142, "with no saddle on their lowest proposed path": 1, "with an estimated top": 6}, "layers": 12}, "how_steps_are_given": "Each functional's list is the reaction energy and the barrier (electronic, in eV), and log10 of the rate constant per second at 200, 300 and 400 °C. All are for the bare face, and count from reactants that lie apart, so crowding changes them. A rate is the constant times each reactant's coverage, and a landing's is for one site at its dose's pressure. The bonds and the prefactor are rev-vdW-DF2's, and the prefactor goes with the electronic barrier at 300 °C. The lists of fastest steps rank only scissions, chosen transfers and desorption, and not additions or most other reverse steps, which may be faster.", "cycle": {"simulation": "rev-vdW-DF2's at 400 °C", "outcome": "no growth of Rh, with solid C favoured", "route": "A closed route for one unit of film, which doesn't run at any useful rate. It's pieced together from the commonest steps in any of that simulation's cycles, with a preference for taking up a co-reactant and for ordinary by-products.", "net": {"reaction": "Rh(EtCp)(cod)(g) + 9/2 CH3OH(g) → Rh(s) + 15/2 C2H4(g) + 9/2 HCHO(g)", "electronic energy, and free energy at 200, 300 and 400 °C with each gas at 1 bar, in eV": {"rev-vdW-DF2": [7.89, 1.71, 0.6, -0.49], "r²SCAN+rVV10": [8.75, 2.57, 1.47, 0.37], "optB88-vdW": [7.39, 1.2, 0.1, -0.99], "RPBE": [5.7, -0.48, -1.59, -2.68]}, "agreement": "The functionals disagree on the sign at 300 °C, where they differ by up to 3.06 eV, or 326% of its mean size.", "by_other_methods": {"about": "Enthalpy at 298 K, partly from measurement. The gases and the solid's free atoms are in each method, in Gaussians, with rev-vdW-DF2's vibrations. The atoms condense by their elements' measured enthalpies of sublimation (CRC Handbook, 2000), and a compound forms from its elements in rev-vdW-DF2. It has no spin–orbit coupling, whose lowering of a heavy atom would put deposition further downhill. No rate or simulation uses it. Against the tabulated enthalpies of 12 reductions of gaseous halides and oxides by H₂, the mean absolute error was 0.46 eV (20% of the mean size) in ωB97M-V, 0.55 (23%) in ωB97M(2) and 0.35 (15%) in CCSD(T). So ωB97M-V missed our pass mark (0.5 eV and 15%). On the 26 reactions by which the slabs' methods were checked, the mean absolute error was 0.72 eV (21% of the mean size) in ωB97M-V, 0.85 (25%) in ωB97M(2) and 0.32 (9.4%) in CCSD(T). On the 3 that burn ligands, the mean absolute error was 1.68 eV (2.7% of the mean size) in ωB97M-V, 1.68 (2.7%) in ωB97M(2) and 0.32 (2.1%) in CCSD(T) (on the 1 that gave a value). No scored case had Rh or Ir.", "enthalpy_at_25_°C_eV": {"CCSD(T)": 6.86, "ωB97M-V": 6.61, "ωB97M(2)": 7.41}}}, "doses": [{"dose": "Rh(EtCp)(cod)", "sum": "Rh(EtCp)(cod)(g) + 9 CCHCHCHCC* → Rh(s) + 9 CCCHCHCC* + 15/2 C2H4(g)", "steps": [{"step": "Rh(EtCp)(cod)(g) → Rh(EtCp)(cod)*", "rev-vdW-DF2": [-1.96, 0.0, 3.7, 3.6, 3.6], "r²SCAN+rVV10": [-2.43, 0.0, 3.7, 3.6, 3.6], "optB88-vdW": [-1.99, 0.0, 3.7, 3.6, 3.6], "RPBE": [0.12, 0.12, -2.2, -2.0, -1.7]}, {"step": "Rh(EtCp)(cod)* → Rh(cyclo[CH2CH2CHCHCH2CHCHCH])(EtCp)* + H*", "note": "Its top is the highest of several saddles.", "rev-vdW-DF2": [-1.99, 0.0, 13.0, 13.1, 13.1], "r²SCAN+rVV10": [-2.34, 0.0, 13.0, 13.1, 13.1], "optB88-vdW": [-1.76, 0.0, 13.0, 13.1, 13.1], "RPBE": [-0.74, 0.31, 10.9, 11.1, 11.3], "bonds_at_the_saddle": "C–H 1.46 Å", "log10_prefactor": 13.1}, {"step": "Rh(cyclo[CH2CH2CHCHCH2CHCHCH])(EtCp)* → Rh(EtCp)* + cyclo[CH2CH2CHCHCH2CHCHCH]*", "note": "Its top is the highest of several saddles.", "rev-vdW-DF2": [-0.46, 0.61, 5.0, 6.2, 7.0], "r²SCAN+rVV10": [-0.43, 0.5, 6.1, 7.1, 7.8], "optB88-vdW": [-0.64, 0.56, 5.5, 6.6, 7.4], "RPBE": [-0.96, 1.07, 0.1, 2.1, 3.6], "bonds_at_the_saddle": "Rh–C 2.53 Å", "log10_prefactor": 11.5}, {"step": "cyclo[CH2CH2CHCHCH2CHCHCH]* → cyclo[CH2CHCHCH2CHCHCHCH]* + H*", "rev-vdW-DF2": [-0.61, 0.24, 10.9, 11.1, 11.3], "r²SCAN+rVV10": [-0.73, 0.2, 11.3, 11.5, 11.7], "optB88-vdW": [-0.52, 0.33, 10.0, 10.4, 10.7], "RPBE": [-0.4, 0.37, 9.5, 10.0, 10.3], "bonds_at_the_saddle": "C–H 1.33 Å", "log10_prefactor": 13.3}, {"step": "cyclo[CH2CHCHCH2CHCHCHCH]* → cyclo[CH2CHCHCHCHCHCHCH]* + H*", "rev-vdW-DF2": [-0.48, 0.59, 7.3, 8.3, 9.0], "r²SCAN+rVV10": [-0.57, 0.58, 7.3, 8.3, 9.0], "optB88-vdW": [-0.46, 0.62, 6.9, 8.0, 8.7], "RPBE": [-0.44, 0.61, 7.1, 8.1, 8.8], "bonds_at_the_saddle": "C–H 1.22 Å", "log10_prefactor": 13.4}, {"step": "cyclo[CH2CHCHCHCHCHCHCH]* → cyclo[CCHCH2CHCHCHCHCH]* + H*", "rev-vdW-DF2": [0.23, 0.68, 7.5, 8.5, 9.2], "r²SCAN+rVV10": [0.16, 0.65, 7.7, 8.7, 9.4], "optB88-vdW": [0.34, 0.79, 6.3, 7.5, 8.4], "RPBE": [0.39, 0.83, 5.8, 7.1, 8.0], "bonds_at_the_saddle": "C–H 1.66 Å", "log10_prefactor": 14.4}, {"step": "Rh(EtCp)* → Rh(cyclo[C(CHCH3)CHCHCHCH])* + H*", "rev-vdW-DF2": [-0.61, 0.84, 5.9, 7.1, 8.0], "r²SCAN+rVV10": [-0.8, 0.86, 5.6, 6.9, 7.8], "optB88-vdW": [-0.47, 0.88, 5.4, 6.7, 7.7], "RPBE": [0.17, 1.08, 3.3, 5.0, 6.2], "bonds_at_the_saddle": "C–H 1.84 Å", "log10_prefactor": 14.4}, {"step": "cyclo[CCHCH2CHCHCHCHCH]* → cyclo[CCCH2CHCHCHCHCH]* + H*", "rev-vdW-DF2": [-0.15, 0.46, 9.4, 10.0, 10.5], "r²SCAN+rVV10": [-0.19, 0.47, 9.3, 10.0, 10.4], "optB88-vdW": [-0.09, 0.53, 8.6, 9.4, 10.0], "RPBE": [-0.04, 0.57, 8.2, 9.1, 9.7], "bonds_at_the_saddle": "C–H 1.56 Å", "log10_prefactor": 14.1}, {"step": "Rh(cyclo[C(CHCH3)CHCHCHCH])* → Rh* + cyclo[C(CHCH3)CHCHCHCH]*", "note": "Its top is the highest of several saddles.", "rev-vdW-DF2": [-0.13, 0.61, 6.6, 7.6, 8.4], "r²SCAN+rVV10": [-0.14, 0.65, 6.2, 7.3, 8.1], "optB88-vdW": [-0.17, 0.61, 6.5, 7.6, 8.4], "RPBE": [-0.12, 0.74, 5.2, 6.5, 7.4], "bonds_at_the_saddle": "Rh–C 2.29 Å", "log10_prefactor": 13.0}, {"step": "cyclo[CCCH2CHCHCHCHCH]* → cyclo[CCCH2CHCCHCHCH]* + H*", "rev-vdW-DF2": [0.03, 0.52, 8.7, 9.5, 10.1], "r²SCAN+rVV10": [-0.04, 0.5, 9.0, 9.7, 10.2], "optB88-vdW": [0.61, 7.8, 8.7, 9.4], "RPBE": [0.61, 7.9, 8.8, 9.4], "bonds_at_the_saddle": "C–H 1.62 Å", "log10_prefactor": 14.1}, {"step": "cyclo[CCCH2CHCCHCHCH]* → cyclo[CCCHCHCCHCHCH]* + H*", "rev-vdW-DF2": [0.09, 1.0, 4.4, 5.9, 7.1], "r²SCAN+rVV10": [-0.01, 0.99, 4.5, 6.1, 7.2], "optB88-vdW": [0.13, 1.1, 3.3, 5.1, 6.3], "RPBE": [0.18, 1.12, 3.1, 4.9, 6.1], "bonds_at_the_saddle": "C–H 1.57 Å", "log10_prefactor": 14.7}, {"step": "cyclo[CCCHCHCCHCHCH]* → CHCHCCCHCHCCH*", "rev-vdW-DF2": [-1.08, 0.87, 5.2, 6.7, 7.8], "r²SCAN+rVV10": [-1.11, 0.93, 4.6, 6.2, 7.3], "optB88-vdW": [-1.09, 0.92, 4.7, 6.2, 7.4], "RPBE": [-1.14, 0.95, 4.3, 6.0, 7.2], "bonds_at_the_saddle": "C–C 1.91 Å", "log10_prefactor": 14.4}, {"step": "cyclo[C(CHCH3)CHCHCHCH]* → cyclo[C(CHCH2)CHCHCHCH]* + H*", "rev-vdW-DF2": [-0.33, 0.39, 9.8, 10.3, 10.7], "r²SCAN+rVV10": [-0.42, 0.36, 10.1, 10.6, 10.9], "optB88-vdW": [-0.26, 0.49, 8.8, 9.5, 9.9], "RPBE": [-0.12, 0.58, 7.8, 8.7, 9.2], "bonds_at_the_saddle": "C–H 1.48 Å", "log10_prefactor": 13.8}, {"step": "cyclo[C(CHCH2)CHCHCHCH]* → cyclo[C(CHCH)CHCHCHCH]* + H*", "rev-vdW-DF2": [0.02, 0.51, 8.8, 9.5, 10.0], "r²SCAN+rVV10": [-0.06, 0.47, 9.1, 9.8, 10.2], "optB88-vdW": [0.1, 0.6, 7.8, 8.7, 9.3], "RPBE": [0.15, 0.63, 7.4, 8.4, 9.0], "bonds_at_the_saddle": "C–H 1.62 Å", "log10_prefactor": 13.9}, {"step": "cyclo[C(CHCH)CHCHCHCH]* → CHCHCHCHCCHCH*", "rev-vdW-DF2": [0.38, 1.03, 2.5, 4.4, 5.7], "r²SCAN+rVV10": [0.31, 1.04, 2.4, 4.3, 5.6], "optB88-vdW": [0.37, 1.08, 2.0, 4.0, 5.3], "RPBE": [0.39, 1.07, 2.1, 4.1, 5.4], "bonds_at_the_saddle": "C–C 2.01 Å", "log10_prefactor": 13.4}, {"step": "CHCHCCCHCHCCH* → CHCCHCHCC* + C2H2*", "rev-vdW-DF2": [-0.47, 1.02, 2.9, 4.8, 6.1], "r²SCAN+rVV10": [-0.67, 1.02, 2.9, 4.8, 6.1], "optB88-vdW": [-0.37, 1.11, 2.0, 4.0, 5.4], "RPBE": [-0.35, 1.03, 2.9, 4.7, 6.0], "bonds_at_the_saddle": "C–C 1.81 Å", "log10_prefactor": 13.7}, {"step": "CHCHCHCHCCHCH* → CHCHCCHCHCHC* + H*", "rev-vdW-DF2": [-0.17, 0.56, 9.3, 10.1, 10.7], "r²SCAN+rVV10": [-0.25, 0.55, 9.3, 10.1, 10.7], "optB88-vdW": [-0.06, 0.67, 8.1, 9.1, 9.8], "RPBE": [-0.08, 0.64, 8.4, 9.4, 10.0], "bonds_at_the_saddle": "C–H 1.49 Å", "log10_prefactor": 15.0}, {"step": "CHCHCCHCHCHC* → CCHCHCHC* + C2H2*", "rev-vdW-DF2": [-0.16, 1.15, 1.5, 3.5, 5.0], "r²SCAN+rVV10": [-0.28, 1.15, 1.5, 3.5, 5.0], "optB88-vdW": [-0.13, 1.17, 1.3, 3.4, 4.9], "RPBE": [-0.19, 1.14, 1.6, 3.7, 5.1], "bonds_at_the_saddle": "C–C 2.00 Å", "log10_prefactor": 13.7}, {"step": "CCHCHCHCC* → CCCHCHCC* + H*", "times": "9", "rev-vdW-DF2": [-0.16, 0.51, 8.7, 9.4, 9.9], "r²SCAN+rVV10": [-0.34, 0.38, 10.0, 10.5, 10.9], "optB88-vdW": [-0.03, 0.66, 7.1, 8.1, 8.8], "RPBE": [0.14, 0.81, 5.5, 6.7, 7.6], "bonds_at_the_saddle": "C–H 1.55 Å", "log10_prefactor": 13.9}, {"step": "CHCCHCHCC* → CCCHCHCC* + H*", "rev-vdW-DF2": [0.78, 6.2, 7.5, 8.4], "r²SCAN+rVV10": [0.01, 0.75, 6.6, 7.8, 8.6], "optB88-vdW": [0.17, 0.86, 5.4, 6.8, 7.8], "RPBE": [0.17, 0.84, 5.6, 7.0, 8.0], "bonds_at_the_saddle": "C–H 1.56 Å", "log10_prefactor": 14.4}, {"step": "CCCHCHCC* → CCHCHCC* + C*", "rev-vdW-DF2": [-0.12, 1.32, 0.1, 2.5, 4.2], "r²SCAN+rVV10": [1.41, -0.8, 1.7, 3.5], "optB88-vdW": [-0.09, 1.33, 0.0, 2.4, 4.1], "RPBE": [-0.21, 1.23, 1.1, 3.3, 4.9], "bonds_at_the_saddle": "C–C 1.92 Å", "log10_prefactor": 14.1}, {"step": "CCHCHCHC* → CHCHCHC* + C*", "rev-vdW-DF2": [-0.36, 1.26, 0.3, 2.6, 4.2], "r²SCAN+rVV10": [-0.42, 1.39, -1.1, 1.4, 3.2], "optB88-vdW": [-0.25, 1.26, 0.4, 2.6, 4.2], "RPBE": [-0.29, 1.15, 1.5, 3.5, 5.0], "bonds_at_the_saddle": "C–C 2.04 Å", "log10_prefactor": 13.7}, {"step": "CCHCHCC* → CCHCHC* + C*", "rev-vdW-DF2": [-1.08, 0.86, 3.5, 5.0, 6.1], "r²SCAN+rVV10": [-1.31, 0.79, 4.2, 5.6, 6.6], "optB88-vdW": [-0.9, 0.99, 2.1, 3.8, 5.1], "RPBE": [-0.89, 0.99, 2.1, 3.9, 5.1], "bonds_at_the_saddle": "C–C 1.81 Å", "log10_prefactor": 12.5}, {"step": "CHCHCHC* → CCHCHC* + H*", "rev-vdW-DF2": [-0.41, 0.32, 11.2, 11.6, 12.0], "r²SCAN+rVV10": [-0.52, 0.28, 11.6, 12.0, 12.2], "optB88-vdW": [-0.32, 0.41, 10.3, 10.8, 11.3], "RPBE": [-0.34, 0.38, 10.6, 11.1, 11.5], "bonds_at_the_saddle": "C–H 1.48 Å", "log10_prefactor": 14.4}, {"step": "CCHCHC* → CHCHC* + C*", "times": "2", "rev-vdW-DF2": [0.09, 1.32, -0.6, 1.8, 3.5], "r²SCAN+rVV10": [-0.02, 1.3, -0.4, 1.9, 3.6], "optB88-vdW": [1.35, -0.9, 1.6, 3.3], "RPBE": [0.13, 1.38, -1.2, 1.3, 3.0], "bonds_at_the_saddle": "C–C 1.78 Å", "log10_prefactor": 13.4}, {"step": "CHCHC* → C2H2* + C*", "times": "2", "rev-vdW-DF2": [-1.18, 0.28, 10.6, 11.0, 11.3], "r²SCAN+rVV10": [-1.29, 0.26, 10.9, 11.2, 11.5], "optB88-vdW": [-1.09, 0.41, 9.1, 9.8, 10.3], "RPBE": [-1.07, 0.4, 9.3, 10.0, 10.4], "bonds_at_the_saddle": "C–C 1.74 Å", "log10_prefactor": 13.5}, {"step": "2 C* → C2*", "times": "7/2", "rev-vdW-DF2": [1.88, 2.67, -15.5, -10.6, -7.1], "r²SCAN+rVV10": [2.01, 2.8, -16.9, -11.7, -8.0], "optB88-vdW": [1.68, 2.59, -14.7, -9.9, -6.5], "RPBE": [1.75, 2.6, -14.7, -9.9, -6.5], "bonds_at_the_saddle": "C–C 1.80 Å", "log10_prefactor": 12.9}, {"step": "C2* + H* → CHC*", "times": "7/2", "rev-vdW-DF2": [-0.84, 0.66, 5.7, 6.9, 7.8], "r²SCAN+rVV10": [-0.73, 0.76, 4.6, 6.1, 7.1], "optB88-vdW": [-0.82, 0.67, 5.6, 6.8, 7.7], "RPBE": [-0.9, 0.65, 5.8, 7.0, 7.8], "bonds_at_the_saddle": "C–H 1.63 Å", "log10_prefactor": 12.7}, {"step": "CHC* + H* → C2H2*", "times": "7/2", "rev-vdW-DF2": [-0.09, 0.69, 5.5, 6.8, 7.7], "r²SCAN+rVV10": [0.01, 0.76, 4.8, 6.2, 7.2], "optB88-vdW": [-0.17, 0.69, 5.4, 6.7, 7.7], "RPBE": [-0.16, 0.68, 5.6, 6.9, 7.8], "bonds_at_the_saddle": "C–H 1.54 Å", "log10_prefactor": 12.8}, {"step": "C2H2* + H* → CH2CH*", "times": "15/2", "rev-vdW-DF2": [0.6, 0.7, 5.3, 6.6, 7.6], "r²SCAN+rVV10": [0.66, 0.75, 4.7, 6.2, 7.2], "optB88-vdW": [0.59, 0.71, 5.1, 6.5, 7.4], "RPBE": [0.56, 0.68, 5.5, 6.8, 7.7], "bonds_at_the_saddle": "C–H 1.51 Å", "log10_prefactor": 12.8}, {"step": "CH2CH* + H* → C2H4*", "times": "15/2", "rev-vdW-DF2": [0.2, 0.59, 6.4, 7.6, 8.4], "r²SCAN+rVV10": [0.32, 0.61, 6.1, 7.4, 8.2], "optB88-vdW": [0.06, 0.58, 6.5, 7.6, 8.5], "RPBE": [-0.02, 0.54, 6.9, 8.0, 8.8], "bonds_at_the_saddle": "C–H 1.56 Å", "log10_prefactor": 12.8}, {"step": "C2H4* → C2H4(g)", "times": "15/2", "rev-vdW-DF2": [1.43, 1.43, 1.3, 3.9, 5.6], "r²SCAN+rVV10": [1.67, 1.67, -1.2, 1.8, 3.9], "optB88-vdW": [1.4, 1.4, 1.7, 4.2, 5.9], "RPBE": [0.66, 0.66, 9.5, 10.6, 11.4], "log10_prefactor": 16.5}, {"step": "Rh* → Rh(s)", "reaction_energy_eV": {"rev-vdW-DF2": -0.83, "r²SCAN+rVV10": -0.84, "optB88-vdW": -0.76, "RPBE": -0.67}}]}, {"dose": "CH3OH", "sum": "9 CCCHCHCC* + 9/2 CH3OH(g) → 9 CCHCHCHCC* + 9/2 HCHO(g)", "steps": [{"step": "CH3OH(g) → CH3OH*", "times": "9/2", "rev-vdW-DF2": [-0.67, 0.0, 5.2, 5.1, 5.1], "r²SCAN+rVV10": [-0.83, 0.0, 5.2, 5.1, 5.1], "optB88-vdW": [-0.71, 0.0, 5.2, 5.1, 5.1], "RPBE": [-0.08, 0.0, 2.6, 2.7, 2.8]}, {"step": "CH3OH* → CH3O* + H*", "times": "9/2", "rev-vdW-DF2": [-0.36, 0.46, 9.4, 9.9, 10.3], "r²SCAN+rVV10": [-0.49, 0.46, 9.4, 9.9, 10.3], "optB88-vdW": [-0.35, 0.52, 8.9, 9.5, 9.9], "RPBE": [-0.13, 0.68, 7.1, 8.0, 8.6], "bonds_at_the_saddle": "O–H 1.33 Å", "log10_prefactor": 14.0}, {"step": "CH3O* → HCHO* + H*", "times": "9/2", "rev-vdW-DF2": [-0.36, 0.51, 8.5, 9.2, 9.7], "r²SCAN+rVV10": [-0.49, 0.47, 8.9, 9.5, 10.0], "optB88-vdW": [-0.22, 0.6, 7.6, 8.4, 9.1], "RPBE": [-0.09, 0.67, 6.8, 7.8, 8.5], "bonds_at_the_saddle": "C–H 1.60 Å", "log10_prefactor": 13.7}, {"step": "CCCHCHCC* + H* → CCHCHCHCC*", "times": "9", "rev-vdW-DF2": [0.16, 0.67, 5.8, 7.0, 7.9], "r²SCAN+rVV10": [0.34, 0.73, 5.1, 6.5, 7.5], "optB88-vdW": [0.03, 0.69, 5.5, 6.8, 7.7], "RPBE": [-0.14, 0.68, 5.7, 7.0, 7.9], "bonds_at_the_saddle": "C–H 1.55 Å", "log10_prefactor": 12.9}, {"step": "HCHO* → HCHO(g)", "times": "9/2", "rev-vdW-DF2": [1.52, 1.52, 1.5, 4.2, 6.1], "r²SCAN+rVV10": [1.85, 1.85, -2.1, 1.3, 3.6], "optB88-vdW": [1.44, 1.44, 2.3, 4.9, 6.7], "RPBE": [0.63, 0.63, 10.9, 12.0, 12.7], "log10_prefactor": 17.6}]}]}, "competing_reactions": {"fastest_steps_of_each_reactant_and_ligand": {"Rh(EtCp)(cod)*": [{"step": "Rh(EtCp)(cod)* → Rh(cyclo[CH2CH2CHCHCH2CHCHCH])(EtCp)* + H*", "values": "as above"}, {"step": "Rh(EtCp)(cod)* → Rh(cyclo[C(CHCH3)CHCHCHCH])(cod)* + H*", "rev-vdW-DF2": [-2.05, 0.23, 11.4, 11.6, 11.8], "r²SCAN+rVV10": [-2.38, 0.18, 11.9, 12.1, 12.2], "optB88-vdW": [-1.89, 0.33, 10.4, 10.8, 11.1], "RPBE": [-0.5, 0.35, 10.1, 10.6, 11.0], "bonds_at_the_saddle": "C–H 1.39 Å", "log10_prefactor": 13.7}, {"step": "Rh(EtCp)(cod)* → Rh(cyclo[CCH2CH2CHCHCH2CH2CH])(EtCp)* + H*", "note": "Its top isn't a converged saddle, but is held where a learned potential's was. In DFT further bonds parted beyond its top.", "rev-vdW-DF2": [-2.15, 11.2, 11.4, 11.5], "r²SCAN+rVV10": [-2.52, 0.1, 11.3, 11.5, 11.6], "optB88-vdW": [-2.0, 0.12, 11.1, 11.3, 11.5], "RPBE": [-0.84, 0.06, 11.7, 11.8, 11.9], "log10_prefactor": 12.4}, {"step": "Rh(EtCp)(cod)* → Rh(EtCp)(cod)(g)", "rev-vdW-DF2": [1.96, 1.96, -3.4, 0.3, 2.8], "r²SCAN+rVV10": [2.43, 2.43, -8.3, -3.7, -0.6], "optB88-vdW": [1.99, 1.99, -3.6, 0.1, 2.7], "RPBE": [-0.12, 0.0, 13.0, 13.1, 13.1], "log10_prefactor": 17.6}], "CH3OH*": [{"step": "CH3OH* → CH3OH(g)", "rev-vdW-DF2": [0.67, 0.67, 9.3, 10.3, 11.1], "r²SCAN+rVV10": [0.83, 0.83, 7.6, 9.0, 9.9], "optB88-vdW": [0.71, 0.71, 8.9, 10.0, 10.7], "RPBE": [0.08, 0.08, 13.0, 13.1, 13.1], "log10_prefactor": 16.2}, {"step": "CH3OH* → CH3O* + H*", "values": "as above"}, {"step": "CH3OH* → CH2OH* + H*", "rev-vdW-DF2": [-0.23, 0.48, 8.1, 8.7, 9.1], "r²SCAN+rVV10": [-0.34, 0.43, 8.6, 9.1, 9.5], "optB88-vdW": [-0.16, 0.58, 7.0, 7.8, 8.4], "RPBE": [0.04, 0.72, 5.6, 6.6, 7.4], "bonds_at_the_saddle": "C–H 1.45 Å", "log10_prefactor": 12.9}], "(EtCp)*": [{"step": "(EtCp)* → cyclo[C(CHCH3)CHCHCHCH]* + H*", "rev-vdW-DF2": [-0.44, 0.23, 11.0, 11.3, 11.4], "r²SCAN+rVV10": [-0.57, 0.17, 11.7, 11.8, 11.9], "optB88-vdW": [-0.4, 0.3, 10.3, 10.6, 10.9], "RPBE": [-0.15, 0.46, 8.5, 9.2, 9.7], "bonds_at_the_saddle": "C–H 1.39 Å", "log10_prefactor": 13.2}], "cod*": [{"step": "cod* → cyclo[CH2CH2CHCHCH2CHCHCH]* + H*", "rev-vdW-DF2": [-0.54, 0.13, 12.2, 12.3, 12.3], "r²SCAN+rVV10": [-0.64, 0.08, 12.7, 12.7, 12.7], "optB88-vdW": [-0.49, 0.21, 11.4, 11.6, 11.8], "RPBE": [-0.41, 0.23, 11.1, 11.4, 11.6], "bonds_at_the_saddle": "C–H 1.36 Å", "log10_prefactor": 13.4}, {"step": "cod* → cyclo[CCH2CH2CHCHCH2CH2CH]* + H*", "rev-vdW-DF2": [-0.37, 0.37, 10.5, 10.9, 11.1], "r²SCAN+rVV10": [-0.52, 0.25, 11.7, 11.9, 12.0], "optB88-vdW": [-0.24, 0.53, 8.7, 9.4, 9.9], "RPBE": [-0.18, 0.58, 8.2, 9.0, 9.5], "bonds_at_the_saddle": "C–H 1.48 Å", "log10_prefactor": 14.1}, {"step": "cod* → cod(g)", "rev-vdW-DF2": [2.36, 2.36, -7.3, -2.9, 0.2], "r²SCAN+rVV10": [2.82, 2.82, -12.2, -6.9, -3.2], "optB88-vdW": [2.28, 2.28, -6.4, -2.1, 0.9], "RPBE": [0.3, 0.3, 13.0, 13.1, 13.1], "log10_prefactor": 17.9}]}, "the_precursor_alone": {"about": "One dose and purge of the precursor on the clean face at 400 °C, in rev-vdW-DF2's simulation.", "gases_given_off_less_taken_up_per_nm2": {"H2(g)": 9.6, "Rh(EtCp)(cod)(g)": -1.2, "C2H2(g)": 0.0069}, "left_on_each_nm2": {"C*": 2.9, "CCCHCHCC*": 1.8, "CCHCHCC*": 0.76}, "one_of_its_routes": "Rh(EtCp)(cod)(g) → Rh(s) + CCCHCHCC* + CCHCHCC* + 17/2 H2(g) + 4 C*", "steps": [{"step": "Rh(EtCp)(cod)(g) → Rh(EtCp)(cod)*", "values": "as above"}, {"step": "Rh(EtCp)(cod)* → Rh(cyclo[CH2CH2CHCHCH2CHCHCH])(EtCp)* + H*", "values": "as above"}, {"step": "Rh(cyclo[CH2CH2CHCHCH2CHCHCH])(EtCp)* → Rh(EtCp)* + cyclo[CH2CH2CHCHCH2CHCHCH]*", "values": "as above"}, {"step": "cyclo[CH2CH2CHCHCH2CHCHCH]* → cyclo[CH2CHCHCH2CHCHCHCH]* + H*", "values": "as above"}, {"step": "cyclo[CH2CHCHCH2CHCHCHCH]* → cyclo[CH2CHCHCHCHCHCHCH]* + H*", "values": "as above"}, {"step": "cyclo[CH2CHCHCHCHCHCHCH]* → cyclo[CCHCH2CHCHCHCHCH]* + H*", "values": "as above"}, {"step": "Rh(EtCp)* → Rh(cyclo[C(CHCH3)CHCHCHCH])* + H*", "values": "as above"}, {"step": "cyclo[CCHCH2CHCHCHCHCH]* → cyclo[CCCH2CHCHCHCHCH]* + H*", "values": "as above"}, {"step": "Rh(cyclo[C(CHCH3)CHCHCHCH])* → Rh* + cyclo[C(CHCH3)CHCHCHCH]*", "values": "as above"}, {"step": "cyclo[CCCH2CHCHCHCHCH]* → cyclo[CCCH2CHCCHCHCH]* + H*", "values": "as above"}, {"step": "cyclo[CCCH2CHCCHCHCH]* → cyclo[CCCHCHCCHCHCH]* + H*", "values": "as above"}, {"step": "cyclo[CCCHCHCCHCHCH]* → CHCHCCCHCHCCH*", "values": "as above"}, {"step": "cyclo[C(CHCH3)CHCHCHCH]* → cyclo[C(CHCH2)CHCHCHCH]* + H*", "values": "as above"}, {"step": "cyclo[C(CHCH2)CHCHCHCH]* → cyclo[C(CHCH)CHCHCHCH]* + H*", "values": "as above"}, {"step": "cyclo[C(CHCH)CHCHCHCH]* → CHCHCHCHCCHCH*", "values": "as above"}, {"step": "CHCHCCCHCHCCH* → CHCCHCHCC* + C2H2*", "values": "as above"}, {"step": "CHCHCHCHCCHCH* → CHCHCCHCHCHC* + H*", "values": "as above"}, {"step": "CHCHCCHCHCHC* → CCHCHCHC* + C2H2*", "values": "as above"}, {"step": "CHCCHCHCC* → CCCHCHCC* + H*", "values": "as above"}, {"step": "CCHCHCHC* → CHCHCHC* + C*", "values": "as above"}, {"step": "CHCHCHC* → CCHCHC* + H*", "values": "as above"}, {"step": "C2H2* → CHC* + H*", "times": "2", "rev-vdW-DF2": [0.09, 0.79, 6.3, 7.5, 8.4], "r²SCAN+rVV10": [-0.01, 0.75, 6.7, 7.9, 8.7], "optB88-vdW": [0.17, 0.86, 5.4, 6.9, 7.9], "RPBE": [0.16, 0.84, 5.7, 7.1, 8.1], "bonds_at_the_saddle": "C–H 1.54 Å", "log10_prefactor": 14.5}, {"step": "CHC* → C2* + H*", "times": "2", "rev-vdW-DF2": [0.84, 1.5, -1.5, 1.1, 2.9], "r²SCAN+rVV10": [0.73, 1.49, -1.4, 1.2, 3.0], "optB88-vdW": [0.82, 1.49, -1.4, 1.1, 3.0], "RPBE": [0.9, 1.55, -2.1, 0.6, 2.5], "bonds_at_the_saddle": "C–H 1.63 Å", "log10_prefactor": 14.3}, {"step": "C2* → 2 C*", "times": "2", "rev-vdW-DF2": [-1.88, 0.79, 4.3, 5.7, 6.7], "r²SCAN+rVV10": [-2.01, 0.79, 4.3, 5.7, 6.7], "optB88-vdW": [-1.68, 0.91, 3.0, 4.6, 5.8], "RPBE": [-1.75, 0.85, 3.7, 5.2, 6.3], "bonds_at_the_saddle": "C–C 1.80 Å", "log10_prefactor": 12.7}, {"step": "CCHCHC* + C* → CCHCHCC*", "rev-vdW-DF2": [1.08, 1.94, -7.7, -4.1, -1.5], "r²SCAN+rVV10": [1.31, 2.1, -9.3, -5.5, -2.7], "optB88-vdW": [0.9, 1.89, -7.1, -3.6, -1.1], "RPBE": [0.89, 1.88, -7.0, -3.5, -1.1], "bonds_at_the_saddle": "C–C 1.81 Å", "log10_prefactor": 13.0}, {"step": "2 H* → H2*, with no saddle by assumption", "times": "17/2", "note": "Many starts of H2* fell apart as they relaxed on the learned potential PET-MAD, so the simulation lets it split and rejoin with no saddle, beside any path that has one. DFT didn't test that.", "reaction_energy_eV": {"rev-vdW-DF2": 0.99, "r²SCAN+rVV10": 1.2, "optB88-vdW": 0.89, "RPBE": 0.8}}, {"step": "H2* → H2(g)", "times": "17/2", "rev-vdW-DF2": [0.05, 0.05, 11.3, 11.2, 11.2], "r²SCAN+rVV10": [0.08, 0.08, 11.0, 11.0, 11.0], "optB88-vdW": [0.07, 0.07, 11.1, 11.1, 11.1], "RPBE": [-0.05, 0.0, 12.4, 12.1, 11.9], "log10_prefactor": 11.7}, {"step": "Rh* → Rh(s)", "values": "as above"}]}, "by_thermodynamics": {"about": "Each reactant's most favourable overall reaction by itself or with the film, whatever its rate, among the calculated solids and this network's gases, by rev-vdW-DF2's free energy at 300 °C.", "Rh(EtCp)(cod)": {"reaction": "Rh(EtCp)(cod)(g) → Rh(s) + 39/4 C(s) + 21/4 CH4(g)", "electronic energy, and free energy at 200, 300 and 400 °C with each gas at 1 bar, in eV": {"rev-vdW-DF2": [-5.4, -8.44, -9.0, -9.54], "r²SCAN+rVV10": [-5.55, -8.59, -9.15, -9.69], "optB88-vdW": [-5.59, -8.63, -9.19, -9.73], "RPBE": [-4.87, -7.9, -8.46, -9.0]}, "agreement": "The functionals agree on the sign at 300 °C, where they differ by up to 0.73 eV, or 8% of its mean size."}, "CH3OH": {"reaction": "CH3OH(g) → 1/4 CO2(g) + 3/4 CH4(g) + 1/2 H2O(g)", "electronic energy, and free energy at 200, 300 and 400 °C with each gas at 1 bar, in eV": {"rev-vdW-DF2": [-0.68, -0.99, -1.04, -1.09], "r²SCAN+rVV10": [-0.7, -1.01, -1.06, -1.11], "optB88-vdW": [-0.68, -0.99, -1.04, -1.1], "RPBE": [-0.78, -1.09, -1.15, -1.2]}, "agreement": "The functionals agree on the sign at 300 °C, where they differ by up to 0.11 eV, or 10% of its mean size."}}, "decomposition_in_the_gas": {"method": "Single points in Gaussian bases in our DFT code, on PBE0-D3(BJ) structures, for the single steps that a search with the learned potential OrbMol-v2 found likeliest. Saddles have transition-state theory's rates, and bonds that break without one a ceiling, from rejoining at every collision. The rates are for 10 Pa of the vapour in 100 Pa of N2, and are forward ones alone, so less is lost where the products rejoin. Surfaces, chains and routes of several steps aren't counted, and can be far faster. Against 5 measured rates of silanes' and aluminium alkyls' eliminations at high pressure, the rates were off by a mean factor of 18.1 in ωB97M-V, 19.8 in PBE0-D3(BJ) and 86.0 in r²SCAN-D4. As free-energy barriers, in ωB97M-V, 8 differences between them of over 0.2 eV (0.68 on average) were 29% off, and 100% had the right sign. So ωB97M-V missed our pass mark (tenfold, with differences under 50% off and 85% right in sign). No transition metal's rate was checked, nor the slowing at low pressure. These rates aren't in the simulation.", "Rh(EtCp)(cod)": {"fastest_at_400_°C": "Rh(EtCp)(cod) → Rh(EtCp) + cod", "doubts": ["A cyclic diene can pass its hydrogens to the metal and on to another ligand, or lose them as H2, in several steps, which the total lacks.", "Some of these results are doubtful; see the notes after them."], "log10 of a ceiling on the calculated channels' forward rate per second at 200, 300 and 400 °C": {"ωB97M-V": [-15.5, -9.0, -4.5], "PBE0-D3(BJ)": [-16.2, -10.0, -5.5], "r²SCAN-D4": [-12.9, -7.2, -3.3], "ωB97M(2)": [-18.1, -11.7, -7.0]}, "notes_on_the_results": {"doubts": ["The fastest channel, Rh(EtCp)(cod) → Rh(EtCp) + cod, needs a change of spin, so its real rate may be lower by many powers of ten.", "ωB97M-V's energy of Rh(EtCp)(cod) → Rh(EtCp) + cod is 54 kJ/mol below CCSD(T)'s 402 (both electronic), so the main value is unsure."]}}, "CH3OH": {"fastest_at_400_°C": "CH3OH → CH3 + OH", "log10 of a ceiling on the calculated channels' forward rate per second at 200, 300 and 400 °C": {"ωB97M-V": [-27.2, -20.1, -15.0], "PBE0-D3(BJ)": [-26.3, -19.3, -14.4], "r²SCAN-D4": [-24.5, -17.9, -13.2], "ωB97M(2)": [-27.5, -20.3, -15.2], "CCSD(T)": [-26.8, -19.7, -14.8]}}}}, "simulated_growth": {"about": "Simulated every 25 °C. Growth is the metal's atoms a nm² in the last cycle, and counts from 0.15. It's unlimited, as in chemical vapour deposition, if it's over 30 or if a dose of the precursor by itself still deposits over a quarter as much after 200 to 1,900 s of it, on the shared steps, which lack any traps or routes that this cycle's add. That deposit may then still be changing, by tenfold or more. What one reactant deposits otherwise is named at about that share, and etching is a net loss of the metal. Such rates assume an endless supply of gas. Self-limited growth needn't be saturated, since the cycle may clear the residues that stop a reactant by itself. A window is where growth is self-limited, the metal's share of the deposit is within 9 at.% of the film's, the precursor doesn't go on depositing with its residues, and no foreign solid is named. One is named only if it's favoured at the end of every dose (in unlimited growth, of the precursor's), among the elements and the incomplete set of compounds, nearly all binary, that were calculated. The face also has to hold over one atom a nm² of each of its foreign elements, even if only in whole ligands, so a solid may be favoured within a window too. Of several, the one that gains most for each of its atoms is named, though another may be more stable. All four functionals put every checked deposition from a halide, a carbonyl or RuO4 too far uphill, by about half of its enthalpy's mean size, so a lack of growth, or etching, may be false even where they agree.", "doubt": "The precursor's carbon has no sink in the model's main runs, so any that stays shuts the face, and limits the growth by assumption. A lack of deposition by the precursor alone, or a window's upper end, is therefore no sign that it's stable. In the other limit, if its carbon can also become graphite with no barrier, which may be too easy, the precursor alone first goes on depositing at 275 °C in rev-vdW-DF2. Only bare C atoms and chains become graphite, so any other fragments can jam the face, and delay that by over 100 K.", "rev-vdW-DF2": {"outcomes": {"50 to 650 °C": "no growth of Rh, with solid C favoured"}, "°C": [100, 150, 200, 250, 300, 350, 400], "Rh in a cycle": [0, 0, 0, 0, 0, 0, 0], "Rh from the precursor alone, with no sink for its carbon": [0, 0, 0, 0, 0, 0, 0], "Rh from the precursor alone, if its residues can form solids, and its carbon graphite, with no barrier": [0, 0, 0.0061, 0.029, 1.7, 2.6, 14], "C left in broken ligands by its first dose": [23, 23, 23, 23, 22, 19, 17], "at_400_°C_where_the_cycles_give_no_growth": {"left_on_each_nm2": {"C*": 3.5, "CCCHCHCC*": 1.5, "CCHCHCC*": 1.0}}}, "r²SCAN+rVV10": {"outcomes": {"50 to 650 °C": "no growth of Rh, with solid C favoured"}, "°C": [100, 150, 200, 250, 300, 350, 400], "Rh in a cycle": [0, 0, 0, 0, 0, 0, 0], "Rh from the precursor alone, with no sink for its carbon": [0, 0, 0, 0, 0, 0, 0], "Rh from the precursor alone, if its residues can form solids, and its carbon graphite, with no barrier": [0, 0, 0, 0, 0, 1.8, 2.7], "C left in broken ligands by its first dose": [23, 23, 23, 23, 22, 20, 18], "at_400_°C_where_the_cycles_give_no_growth": {"left_on_each_nm2": {"C*": 3.0, "CCCHCHCC*": 1.9, "CCHCHCC*": 0.62, "CCCHCHCHCC*": 0.052}}}, "optB88-vdW": {"outcomes": {"50 to 650 °C": "no growth of Rh, with solid C favoured"}, "°C": [100, 150, 200, 250, 300, 350, 400], "Rh in a cycle": [0, 0, 0, 0, 0, 0, 0], "Rh from the precursor alone, with no sink for its carbon": [0, 0, 0, 0, 0, 0, 0], "Rh from the precursor alone, if its residues can form solids, and its carbon graphite, with no barrier": [0, 0, 0, 0.016, 1.9, 2.7, 11], "C left in broken ligands by its first dose": [23, 23, 23, 23, 23, 21, 19], "at_400_°C_where_the_cycles_give_no_growth": {"left_on_each_nm2": {"C*": 2.5, "CCHCHCC*": 1.6, "CCCHCHCC*": 1.4}}}, "RPBE": {"outcomes": {"50 to 650 °C": "no growth of Rh"}, "°C": [100, 150, 200, 250, 300, 350, 400], "Rh in a cycle": [0, 0, 0, 0, 0, 0, 0], "Rh from the precursor alone, with no sink for its carbon": [0, 0, 0, 0, 0, 0, 0], "Rh from the precursor alone, if its residues can form solids, and its carbon graphite, with no barrier": [0, 0, 0, 0, 0, 0, 0], "C left in broken ligands by its first dose": [0.031, 0.051, 0.087, 0.13, 0.18, 0.26, 0.43], "at_400_°C_where_the_cycles_give_no_growth": {"left_on_each_nm2": {"C*": 3.5}, "most_limiting_step": "The face is still slowly filling with C, of which the doses remove less than they bring."}}, "rev-vdW-DF2, if every adsorbate crowds every other": {"50 to 650 °C": "no growth of Rh, with solid C favoured"}}, "one_simulated_cycle": {"about": "Cycle 100 of rev-vdW-DF2's simulation at 400 °C, on each nm². Only the largest amounts are given.", "doses": [{"dose": "Rh(EtCp)(cod)", "gases_given_off_less_taken_up": {}, "left_after_its_purge": {"C*": 3.5, "CCCHCHCC*": 1.4, "CCHCHCC*": 1.0}}, {"dose": "CH3OH", "gases_given_off_less_taken_up": {"H2(g)": 0.019, "CH3OH(g)": -0.018, "HCHO(g)": 0.016}, "left_after_its_purge": {"C*": 3.5, "CCCHCHCC*": 1.5, "CCHCHCC*": 1.0}}]}, "simulated_window_up_to_400_°C": {"rev-vdW-DF2": "none", "r²SCAN+rVV10": "none", "optB88-vdW": "none", "RPBE": "none", "agreement": "No functional has one.", "rev-vdW-DF2, if every adsorbate crowds every other": "none"}}